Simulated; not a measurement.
{"formula": "Ti5MnRu6", "space_group": "Immm", "property": "magnetic ground state among collinear orders", "method": {"name": "r²SCAN", "program": "dft", "known_error": "On metals of V to Ni other than oxides and halides in our tests, it told rightly whether a magnet has a net moment or is an antiferromagnet in 82 of 96, made strong magnets' net moments 14% too large on average, and gave moments to 13 of 22 that have no magnetic order. Its competing phases and elements may have used any of our builds. Put on one zero, their energies agreed within 0.13 meV per atom in nine of ten, but about one magnetic run in fifty ended in another state."}, "notes": ["The moments are spins alone, and a site's is that within a sphere whose radius is about 0.4 of its atom's shortest bond.", "A label such as Ti3 counts that element's sites, in the structure's order.", "The polarisation is averaged over about 0.1 eV.", "Moments that are too large can reverse the polarisation's sign, as they do in iron.", "In our tests r²SCAN made most magnetic metals' net moments too large, a few by over half. A weak moment can be several times too large, and even a large one may not be real."], "caution": "Some of these results are doubtful; see the notes after them.", "structure": {"cell": {"a": 4.32, "b": 6.133, "c": 12.944}, "sites": [["Ti", "2a", 0, 0, 0], ["Ti", "4i", 0, 0, 0.3388], ["Ti", "4j", 0.5, 0, 0.1682], ["Mn", "2d", 0.5, 0, 0.5], ["Ru", "4h", 0, 0.2558, 0.5], ["Ru", "8l", 0, 0.2481, 0.1681]], "relaxed_in": "r²SCAN", "starting_structure": "a calculated one from the Alexandria database"}, "values": {"magnetic_order": "ferromagnetic", "kind_of_order_is_decided_in_this_method": true, "net_moment_μB_per_formula_unit": 3.87, "magnetisation_T": 0.26, "site_moments_μB": {"Ti3": -0.06, "Mn": 3.73, "Ru1": 0.13, "Ru2": 0.04}, "spin_polarisation_at_fermi_level_percent": 56, "list_of_orders": [{"order": "parallel spins", "energy_meV_per_magnetic_atom": 0}, {"order": "spins opposed in none of the Mn–Mn pairs at 4.32 Å, all at 6.13 Å and half at 7.48 Å", "energy_meV_per_magnetic_atom": 11.7}, {"order": "spins opposed in none of the Mn–Mn pairs at 4.32 Å, half at 6.13 Å and 3/4 at 7.48 Å", "energy_meV_per_magnetic_atom": 17.8}, {"order": "spins opposed in all of the Mn–Mn pairs at 4.32 Å, all at 6.13 Å and half at 7.48 Å", "energy_meV_per_magnetic_atom": 29}]}, "ground_state": {"method": "r²SCAN", "program": "dft", "energy_above_hull_meV_per_atom": 4}, "notes_on_the_results": {"notes": ["By their coarse meshes of k-points, the list's energies can be several meV off.", "This is the lowest state found from six collinear starts. The list's distances and energies, per Mn, are from rougher runs with fewer k-points, on the structure relaxed from parallel spins. With the two compared states relaxed and with the full k-points, the best other state lies 7.9 meV per Mn higher. The list leaves out further states, from +32 up."]}}